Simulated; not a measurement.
{"material": "amorphous LaAlO₃", "defect": "Te in place of Al", "method": "These results are calculated by density functional theory, in the hybrid HSE06 unless a key names another functional. The film is modelled by 6 periodic cells, with no surface, which were chosen from 8 for a low energy and a wide gap. First the learned potential PET-MAD-S 1.6 quenched them from the melt at about 60 K/ps, with springs to keep hot anions from pairing. r²SCAN then aged each by keeping whichever of over 100 local disturbances lowered it, and r²SCAN+rVV10 relaxed it to zero stress. Plain r²SCAN then relaxed its atoms once more. Each site is a random Al atom of a cell. The film only relaxes about the defect, and isn't melted or annealed with it, so an impurity that was there during growth may be bonded otherwise. Our plane-wave PAW DFT code relaxed each charge at fixed volume and spin, first in r²SCAN (500 eV) from distorted starts and from the neighbouring charges' structures, and then in HSE06 (450 eV) from the best of those, at the k-point (¼, ¼, ¼), with Γ too for the band edges. Spin–orbit coupling and zero-point motion are left out. Charged cells have Kumagai and Oba's correction, and vertical levels that of Gake et al., both in our own code, with the film's dielectric constants from perturbation theory in r²SCAN, at Γ in one to three of its cells.", "known_error": "In our tests, mostly on vacancies, H and main-group guests in oxides and nitrides, a site's thermodynamic level in HSE06 moved by 0.05 eV in VASP at the same structures (root mean square), by 0.2 in a cell four times as large, and by 0.2 with 60% more starts, which moved a mean of six sites by 0.1. Most hardly moved, and a few by 1 eV or more. Those starts moved HSE06's vertical levels by 0.4 eV, and formation energies in both HSE06 and r²SCAN by 0.2, apart from two sites in Si₃N₄. Where we compared them, HSE06's gaps of such cells lay from about 1.5 eV under measured ones (SiO₂ and AlN) to about 1 over (Nb₂O₅), so whether a level near an edge is in a real film's gap isn't settled.", "check_against_measurements": "In HSE06, eleven vertical levels in amorphous oxides were 0.9 eV from measured absorption, photoemission and detrapping energies (root mean square), which misses our bar of 0.6, though an absorption also has the attraction that these leave out. The error in a change was 1.2 eV, against 2.1 for predicting none. HSE06's thermodynamic levels in two silicate glasses failed against redox potentials in melts: under 80% of pairs were in order, and changes were worse than predicting none. A melt compensates each charge and these cells don't, and the errors follow the defect's charge, by about 1 eV for each unit.", "definitions": "A level is the Fermi level at which two relaxed charges are equal in energy, whatever barrier lies between them. A vertical level keeps the atoms of its first charge, and has no attraction between electron and hole. Each method's edges are its own highest filled and lowest empty levels of the same cell with nothing added. They can be tail states, and they and the film's own traps can lie on the miscoordinated atoms that a fast quench leaves. U is the level at which a charge gains an electron less that at which it loses one. It is given only at sites where every carrier is on or beside the defect, and the spin on the Te changes in both steps with no bond between anions made or broken, so its mean needn't be the difference of the mean levels. A carrier counts as spread if under about half of it lies in a sphere of 15 atoms' volume. So small a cell can't hold a shallow, hydrogen-like state. A state with no unpaired electron is spin-restricted. Each method has its own state of each charge, which is the lowest that it found, except that one with a spread carrier has to be 0.7 eV lower to count, and one with a carrier trapped elsewhere 0.5 eV. Charges that weren't tried can be lower, as the film itself can trap further carriers. A bond is any contact within 0.45 Å of the covalent radii's sum that no third atom bridges at over 80°. Formation energies have the Fermi level at the method's own valence edge, and exchange atoms with trigonal Te and fcc Al. They leave out what the glass itself gained, where undoing the defect shows a gain. If the Te held all the change, its formal valence would be the charge plus 3. An atom's spin or share is that in its Voronoi cell.", "charges_tried": ["+3", "+2", "+1", "0"], "site": "6 of 6", "place_angstrom": [5.07, 5.32, 10.15], "bonds_of_the_Al_that_was_there_in_r2scan": "O at 1.77, O at 1.85, O at 1.86, O at 1.92, O at 1.95 Å", "the_host_cells_atoms_by_number_of_bonds_in_r2scan": {"Al": {"4": 16, "5": 5}, "La": {"6": 9, "7": 7, "8": 5}, "O": {"3": 21, "4": 41, "5": 1}}, "structure_before_relaxing_made_from_the_r2scan_host": {"lattice_angstrom": [[11.279, -0.109, -0.594], [-0.114, 11.239, 0.121], [-0.589, 0.108, 11.997]], "positions_angstrom": {"Al1": [9.94, 8.57, 10.46], "Al2": [1.31, 3.86, 5.98], "Al3": [10.45, 3.43, 3.3], "Al4": [5.85, 9.24, 1.19], "Al5": [0.14, 8.69, 5.21], "Al6": [9.59, 3.07, 6.33], "Al7": [3.1, 6.09, 8.29], "Al8": [7.46, 5.96, 12.18], "Al9": [9.51, 1.26, 1.74], "Al10": [6.97, 2.63, 9.95], "Al11": [7.73, 1.95, 4.01], "Al12": [1.02, 6.56, 10.64], "Al13": [4.09, 8.03, -1.28], "Al14": [3.2, 5.83, 5.51], "Al15": [5.57, 4.39, 4.13], "Al16": [6.9, 6.48, 2.33], "Al17": [8.65, 10.23, 0.07], "Al18": [3.39, 0.26, 1.31], "Al19": [0.38, 6.06, 7.49], "Al20": [2.9, 1.43, 7.67], "La21": [3.29, 6.24, 1.86], "La22": [3.0, 9.24, 7.44], "La23": [2.47, 3.36, 10.62], "La24": [6.49, 8.39, 9.4], "La25": [5.67, 3.47, 7.23], "La26": [9.36, 8.52, 7.25], "La27": [5.06, 0.09, 10.19], "La28": [9.08, 5.77, 5.07], "La29": [-0.38, 6.76, 2.0], "La30": [3.41, 9.26, 3.7], "La31": [6.19, -0.03, 6.46], "La32": [8.96, 0.56, 8.91], "La33": [5.91, 2.95, 1.12], "La34": [8.55, 9.72, 3.63], "La35": [10.47, 3.39, 11.4], "La36": [0.28, 0.66, 5.88], "La37": [0.44, 10.24, 2.09], "La38": [1.14, 11.13, 10.22], "La39": [2.35, 2.95, 2.93], "La40": [5.87, 7.34, 5.69], "La41": [8.49, 5.42, 9.06], "O42": [10.05, 6.24, 7.57], "O43": [7.8, 10.11, 7.71], "O44": [4.28, 4.52, 11.52], "O45": [10.02, 9.05, 0.05], "O46": [1.57, 4.68, 1.62], "O47": [5.45, 8.87, -0.49], "O48": [0.56, 2.77, 4.67], "O49": [4.42, 1.54, 6.82], "O50": [6.34, 4.17, 9.41], "O51": [10.55, 2.68, 1.72], "O52": [10.29, 0.15, 2.89], "O53": [5.69, 7.78, 2.22], "O54": [6.78, 5.72, 3.92], "O55": [6.08, 1.93, 11.24], "O56": [4.24, 6.98, 9.54], "O57": [7.68, 0.33, 4.65], "O58": [6.68, 1.51, 8.58], "O59": [2.32, 4.55, 4.65], "O60": [10.34, 9.75, 5.46], "O61": [2.46, 0.36, 2.83], "O62": [4.8, 9.48, 5.58], "O63": [2.11, 10.65, 0.44], "O64": [2.74, 9.44, 9.84], "O65": [7.03, 6.85, 7.61], "O66": [8.15, 7.94, 5.11], "O67": [3.2, 1.43, 9.42], "O68": [1.76, 11.21, 7.68], "O69": [3.74, 1.91, 0.81], "O70": [6.9, 5.05, 1.28], "O71": [7.93, 1.84, 2.27], "O72": [5.0, 10.03, 8.38], "O73": [-0.17, 7.5, 11.46], "O74": [1.76, 8.05, 2.31], "O75": [3.71, 7.02, 6.89], "O76": [9.73, 0.44, 0.22], "O77": [6.35, 2.88, 4.53], "O78": [10.95, 4.28, 6.1], "O79": [9.6, 5.23, -0.3], "O80": [10.29, 5.15, 3.21], "O81": [9.19, 2.9, 4.52], "O82": [7.48, 9.91, 1.35], "O83": [4.47, 4.18, 2.79], "O84": [6.51, 6.32, 10.75], "O85": [10.36, 9.87, 9.31], "O86": [1.48, 6.78, 8.87], "O87": [7.29, 10.44, 10.52], "O88": [0.49, 1.96, 10.84], "O89": [10.61, 8.47, 3.05], "O90": [1.66, 9.57, 5.23], "O91": [8.7, 2.83, 9.94], "O92": [10.01, 1.5, 6.92], "O93": [2.48, 7.03, 11.57], "O94": [4.65, 10.42, 1.75], "O95": [8.7, 7.77, 9.56], "O96": [3.88, 4.6, 8.82], "O97": [0.07, 7.25, 6.17], "O98": [4.83, 4.97, 5.63], "O99": [0.63, 4.86, 10.64], "O100": [8.22, 4.0, 6.88], "O101": [8.39, 7.03, 1.53], "O102": [3.68, 6.97, 4.21], "O103": [1.99, 5.31, 6.94], "O104": [1.78, 2.51, 6.96], "Te105": [5.07, 5.32, 10.15]}}, "gap_in_hse06_ev": 5.2, "gap_in_r2scan_ev": 4.15, "levels": [{"charges": "+3/+2", "above_valence_edge_in_hse06_ev": 2.66, "below_conduction_edge_in_hse06_ev": 2.54, "above_valence_edge_in_r2scan_ev": 1.74}, {"charges": "+2/+1", "above_valence_edge_in_hse06_ev": 0.78, "below_conduction_edge_in_hse06_ev": 4.42, "above_valence_edge_in_r2scan_ev": 0.15}, {"charges": "+1/0", "above_valence_edge_in_hse06_ev": 3.54, "below_conduction_edge_in_hse06_ev": 1.66, "above_valence_edge_in_r2scan_ev": 2.79}, {"charges": "+3/+1", "above_valence_edge_in_hse06_ev": 1.72, "below_conduction_edge_in_hse06_ev": 3.48, "above_valence_edge_in_r2scan_ev": 0.95}], "vertical_levels": [{"from_charge": "+3", "to_charge": "+2", "above_valence_edge_in_hse06_ev": 4.63, "below_conduction_edge_in_hse06_ev": 0.57}, {"from_charge": "+2", "to_charge": "+3", "above_valence_edge_in_hse06_ev": -0.53, "below_conduction_edge_in_hse06_ev": 5.73, "notes_on_hse06": ["Here it lies within the valence band."]}, {"from_charge": "+2", "to_charge": "+1", "above_valence_edge_in_hse06_ev": 2.37, "below_conduction_edge_in_hse06_ev": 2.83}, {"from_charge": "+1", "to_charge": "+2", "above_valence_edge_in_hse06_ev": -0.37, "below_conduction_edge_in_hse06_ev": 5.57, "notes_on_hse06": ["Here it lies within the valence band."]}, {"from_charge": "+1", "to_charge": "0", "above_valence_edge_in_hse06_ev": 5.41, "below_conduction_edge_in_hse06_ev": -0.21, "notes_on_hse06": ["Here it lies within the conduction band."]}, {"from_charge": "0", "to_charge": "+1", "above_valence_edge_in_hse06_ev": 1.41, "below_conduction_edge_in_hse06_ev": 3.79}], "u_by_charge_in_hse06_ev": {"+2": -1.88, "+1": 2.77}, "states_in_hse06": [{"charge": "+3", "unpaired_electrons": 0, "lowest_of_the_charges_tried_at_fermi_levels": "below 1.72 eV", "formation_energy_in_r2scan_ev": 2.67, "correction_included_in_hse06_ev": 1.42, "bonds_of_the_added_Te": "O at 1.86, O at 1.90, O at 1.91, O at 1.92, O at 1.95, O at 1.97 Å", "unpaired_electrons_tried_in_either_method": [0], "starts": {"HSE06": 1, "r²SCAN": 14}, "largest_force_ev_per_angstrom": 0.03, "relaxed_positions_of_atoms_that_moved_over_0.15_angstrom": {"Al7": [2.98, 6.12, 8.17], "Al10": [7.08, 2.51, 10.01], "La23": [2.38, 3.36, 10.88], "La24": [6.56, 8.6, 9.46], "La25": [5.86, 3.41, 7.13], "La26": [9.56, 8.59, 7.25], "La29": [-0.45, 6.92, 2.0], "La33": [6.03, 2.84, 1.19], "La39": [2.51, 2.85, 2.96], "La41": [8.72, 5.36, 9.11], "O44": [4.46, 4.67, 11.25], "O46": [1.92, 4.27, 1.33], "O50": [6.5, 4.07, 9.49], "O53": [5.6, 7.65, 2.05], "O59": [2.3, 4.64, 4.53], "O65": [6.28, 6.23, 8.27], "O66": [8.1, 7.91, 5.37], "O67": [3.15, 1.57, 9.47], "O69": [3.9, 1.8, 0.81], "O76": [9.78, 0.35, 0.36], "O84": [6.56, 6.44, 10.86], "O88": [0.57, 1.96, 11.0], "O96": [3.98, 4.69, 8.64], "O102": [3.84, 6.96, 4.21], "O104": [1.86, 2.53, 6.81], "Te105": [5.28, 5.5, 9.81]}}, {"charge": "+2", "unpaired_electrons": 1, "carriers": "on or beside the defect", "formation_energy_in_r2scan_ev": 4.42, "correction_included_in_hse06_ev": 0.84, "bonds_of_the_added_Te": "O at 1.87, O at 1.93, O at 1.93, O at 2.08, O at 2.29 Å", "atoms_with_most_spin": [{"atom": "O44", "spin": 0.25, "from_the_added_atom_angstrom": 1.9, "bonds": "Te at 1.87, La at 2.62, La at 2.79 Å"}, {"atom": "O84", "spin": 0.25, "from_the_added_atom_angstrom": 2.1, "bonds": "Al at 1.80, Te at 2.08, La at 2.52, La at 2.65 Å"}, {"atom": "Te105", "spin": 0.23}, {"atom": "O56", "spin": 0.15, "from_the_added_atom_angstrom": 2.3, "bonds": "Al at 1.82, Al at 1.93, Te at 2.29, La at 2.71, La at 2.94 Å"}], "other_minima": [{"uncorrected_energy_over_this_in_hse06_ev": 0.17, "unpaired_electrons": 1}], "unpaired_electrons_tried_in_either_method": [1], "starts": {"HSE06": 2, "r²SCAN": 15}, "largest_force_ev_per_angstrom": 0.051, "relaxed_positions_of_atoms_that_moved_over_0.15_angstrom": {"Al2": [1.25, 3.84, 6.17], "Al7": [2.96, 6.23, 8.22], "Al13": [4.1, 8.18, -1.33], "Al14": [3.39, 5.85, 5.31], "Al18": [3.35, 0.24, 1.48], "La23": [1.88, 3.46, 9.58], "La24": [6.56, 8.55, 9.36], "La25": [5.8, 3.42, 7.16], "La33": [5.86, 2.82, 1.24], "O44": [3.93, 4.14, 11.35], "O46": [1.53, 4.79, 1.77], "O50": [6.27, 4.18, 9.56], "O56": [4.17, 7.26, 9.32], "O59": [2.29, 4.59, 4.95], "O61": [2.4, 0.14, 2.98], "O63": [2.03, 10.91, 0.47], "O64": [2.76, 9.63, 9.89], "O69": [3.78, 1.91, 1.36], "O70": [6.72, 5.09, 1.02], "O73": [-0.08, 7.68, 11.52], "O75": [3.45, 6.93, 6.7], "O84": [6.67, 6.43, 10.71], "O86": [1.42, 7.06, 8.86], "O88": [0.28, 2.09, 10.46], "O90": [1.73, 9.4, 5.32], "O93": [2.58, 7.03, 11.44], "O96": [3.98, 4.82, 8.74], "O99": [0.48, 5.03, 10.58], "O101": [8.42, 6.89, 1.58], "O102": [3.87, 6.92, 4.04], "O103": [1.73, 5.06, 7.54], "O104": [1.76, 2.51, 7.2], "Te105": [4.94, 5.35, 10.33]}}, {"charge": "+1", "unpaired_electrons": 0, "carriers": "on or beside the defect", "lowest_of_the_charges_tried_at_fermi_levels": "above 1.72 eV and below 3.54 eV", "formation_energy_in_r2scan_ev": 4.57, "correction_included_in_hse06_ev": 0.32, "bonds_of_the_added_Te": "O at 1.87, O at 1.95, O at 1.97, O at 2.36 Å", "unpaired_electrons_tried_in_either_method": [0, 2], "starts": {"HSE06": 1, "r²SCAN": 34}, "largest_force_ev_per_angstrom": 0.008, "relaxed_positions_of_atoms_that_moved_over_0.15_angstrom": {"Al2": [1.24, 3.86, 6.2], "Al7": [2.98, 6.3, 8.23], "Al10": [6.97, 2.62, 10.14], "Al12": [1.0, 6.75, 10.6], "Al13": [4.09, 8.22, -1.39], "Al14": [3.39, 5.83, 5.29], "Al18": [3.35, 0.22, 1.52], "Al19": [0.28, 6.14, 7.59], "La23": [1.91, 3.51, 9.59], "La29": [-0.28, 6.69, 2.09], "La33": [5.86, 2.8, 1.29], "La39": [2.36, 3.08, 3.01], "O42": [9.91, 6.25, 7.51], "O44": [3.89, 3.95, 11.38], "O46": [1.53, 4.83, 1.76], "O49": [4.48, 1.66, 6.74], "O50": [6.23, 4.18, 9.71], "O51": [10.7, 2.62, 1.77], "O53": [5.68, 7.71, 2.05], "O55": [6.08, 1.89, 11.41], "O56": [4.06, 7.52, 9.13], "O58": [6.66, 1.64, 8.68], "O59": [2.26, 4.6, 4.95], "O61": [2.39, 0.06, 3.01], "O63": [2.02, 10.97, 0.49], "O64": [2.78, 9.75, 9.97], "O69": [3.79, 1.88, 1.49], "O70": [6.73, 5.1, 0.95], "O72": [5.02, 10.21, 8.39], "O73": [-0.05, 7.74, 11.52], "O75": [3.43, 6.92, 6.66], "O77": [6.32, 2.83, 4.18], "O79": [9.73, 5.23, -0.23], "O83": [4.42, 4.34, 2.79], "O84": [6.89, 6.52, 10.69], "O85": [10.35, 10.02, 9.35], "O86": [1.36, 7.11, 8.84], "O88": [0.3, 2.14, 10.47], "O90": [1.74, 9.37, 5.35], "O91": [8.67, 2.92, 10.07], "O93": [2.59, 7.04, 11.38], "O95": [8.81, 7.85, 9.46], "O96": [3.95, 4.91, 8.85], "O99": [0.47, 5.07, 10.58], "O100": [8.08, 3.88, 6.85], "O101": [8.44, 6.87, 1.64], "O102": [3.88, 6.91, 4.03], "O103": [1.72, 5.09, 7.56], "O104": [1.78, 2.54, 7.21], "Te105": [4.87, 5.31, 10.54]}}, {"charge": "0", "unpaired_electrons": 1, "carriers": "on or beside the defect", "lowest_of_the_charges_tried_at_fermi_levels": "above 3.54 eV", "formation_energy_in_r2scan_ev": 7.36, "bonds_of_the_added_Te": "O at 1.93, O at 1.98, O at 2.30 Å", "atoms_with_most_spin": [{"atom": "Te105", "spin": 0.52}, {"atom": "O44", "spin": 0.14, "from_the_added_atom_angstrom": 1.9, "bonds": "Te at 1.93, La at 2.60, La at 2.74, La at 3.13 Å"}, {"atom": "O50", "spin": 0.12, "from_the_added_atom_angstrom": 2.3, "bonds": "Al at 1.75, Te at 2.30, La at 2.31, La at 2.46 Å"}], "unpaired_electrons_tried_in_either_method": [1], "starts": {"HSE06": 1, "r²SCAN": 16}, "largest_force_ev_per_angstrom": 0.037, "relaxed_positions_of_atoms_that_moved_over_0.15_angstrom": {"Al2": [1.23, 3.84, 6.21], "Al3": [10.53, 3.32, 3.39], "Al6": [9.51, 2.96, 6.25], "Al7": [2.99, 6.27, 8.29], "Al12": [0.95, 6.75, 10.65], "Al13": [4.09, 8.21, -1.37], "Al14": [3.37, 5.83, 5.31], "Al18": [3.34, 0.21, 1.55], "Al19": [0.3, 6.18, 7.63], "La21": [3.33, 6.28, 1.72], "La23": [1.83, 3.52, 9.63], "La29": [-0.27, 6.64, 2.13], "La39": [2.38, 3.05, 3.03], "O44": [3.41, 4.19, 11.59], "O46": [1.52, 4.83, 1.84], "O48": [0.64, 2.7, 4.79], "O51": [10.67, 2.61, 1.78], "O55": [5.97, 2.07, 11.24], "O56": [4.04, 7.52, 9.14], "O57": [7.6, 0.23, 4.53], "O59": [2.27, 4.57, 4.98], "O61": [2.37, 0.06, 3.03], "O63": [2.01, 10.98, 0.51], "O64": [2.81, 9.77, 9.99], "O69": [3.83, 1.86, 1.53], "O70": [6.73, 5.15, 1.1], "O73": [-0.11, 7.73, 11.58], "O75": [3.41, 6.89, 6.7], "O77": [6.34, 2.84, 4.32], "O78": [10.81, 4.17, 6.05], "O79": [9.7, 5.18, -0.14], "O81": [9.2, 2.72, 4.45], "O84": [6.91, 6.52, 10.74], "O86": [1.35, 7.11, 8.89], "O88": [0.24, 2.11, 10.48], "O90": [1.72, 9.39, 5.37], "O93": [2.51, 7.12, 11.42], "O95": [8.81, 7.86, 9.48], "O96": [3.87, 4.84, 8.94], "O99": [0.37, 5.09, 10.6], "O100": [8.12, 3.91, 6.75], "O101": [8.46, 6.93, 1.68], "O102": [3.83, 6.89, 4.03], "O103": [1.69, 5.08, 7.59], "O104": [1.76, 2.52, 7.23], "Te105": [4.8, 5.15, 10.66]}}]}